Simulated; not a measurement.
{"formula": "FeVO4", "space_group": "C2/m", "property": "band gap", "method": {"name": "HSE06, without phonons or spin–orbit coupling", "program": "dft", "known_error": "In our tests on 44 magnetic insulators of 3d metals, HSE06 missed the measured gap, mostly an edge of absorption, by 0.7 eV on average, and was usually too wide."}, "notes": ["Whether the gap is direct is judged in the zone of the magnetic cell, which is twice as large as the crystal's primitive cell and folds its bands.", "Excitations within a partly filled d shell can absorb light far below this gap.", "The remaining notes are on the crystal's structure and ground state.", "r²SCAN+U can choose the wrong magnetic order, or give one to a crystal that really has none."], "caution": "The crystal's structure or ground state is in some doubt; see the notes after the results.", "structure": {"cell": {"a": 12.086, "b": 3.673, "c": 6.598, "beta": 107.2}, "sites": [["Fe", "4i", 0.2014, 0, 0.3041], ["V", "4i", 0.0994, 0, 0.7318], ["O", "4i", 0.0478, 0, 0.3492], ["O", "4i", 0.1364, 0, 0.9931], ["O", "4i", 0.2518, 0, 0.6487], ["O", "4i", 0.3729, 0, 0.3042]], "relaxed_in": "r²SCAN+U (U = 2.5 eV on Fe and 1 eV on V)", "starting_structure": "a calculated one from the Open Quantum Materials Database"}, "values": {"band_gap_eV": 2.99, "gap_type": "indirect", "least_direct_gap_eV": 3.05, "sizes_of_the_largest_moments_within_atomic_spheres_μB": {"Fe": 3.94}}, "measured": ["Measured on FeVO4 (phase I, P-1): band gap 2.1 eV.", "Measured on FeVO4 (P-1): optical gap 2.1 eV.", "Measured on FeVO4 (P-1): ordered moment 4.51 μB (for Fe, the largest of three sites, along the ellipse's major axis, at 2 K, by neutron diffraction)."], "ground_state": {"method": "r²SCAN+U", "program": "dft", "energy_above_hull_meV_per_atom": 28, "band_gap_eV": 2.02, "magnetic_order": "antiferromagnetic"}, "notes_on_the_results": {"notes": ["The remaining notes are on the crystal's structure and ground state.", "Another structure of this formula, a measured one (COD 1525160) in space group P-1, lies 28 meV per atom below the crystal."]}, "run_times": {"this_property": ["HSE06 single point with band energies (24 atoms, 36 k-points, bands at 9 k-points, spin-polarised): 90 s on 16 vCPUs (Intel Xeon)."]}}